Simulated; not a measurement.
{"formula": "Sb5Se8", "space_group": "F-43m", "property": "phonon-limited electrical resistivity", "method": {"name": "An attempt at harmonic phonons and their coupling to the electrons by linear response in r²SCAN, without spin–orbit coupling", "program": "dft", "known_error": "In our tests, several metals that have been made had an imaginary phonon in PBEsol, and of the 48 that didn't, three had one in r²SCAN."}, "notes": ["The second relaxation and the linear response have no dispersion forces."], "structure": {"cell": {"a": 11.732}, "sites": [["Sb", "4a", 0, 0, 0], ["Sb", "16e", 0.3839, 0.3839, 0.3839], ["Se", "16e", 0.1276, 0.1276, 0.1276], ["Se", "16e", 0.619, 0.619, 0.619]], "relaxed_in": "r²SCAN+rVV10", "starting_structure": "a calculated one from the Alexandria database"}, "values": {"resistivity_300K_microohm_cm": null}, "ground_state": {"method": "r²SCAN+rVV10", "program": "dft", "energy_above_hull_meV_per_atom": 93, "magnetic_order": "none"}, "notes_on_the_results": {"notes": ["No value is given. In r²SCAN it has an imaginary harmonic phonon, of 8.0i meV at q = (1, 0, 0) in the reciprocal axes of the cell that is given. The crystal may distort, or be held by its atoms' own motion, or the functional may be wrong. In that phonon, Se has 91% of the atoms' mean square displacement. Of the mean square motion between Se and its nearest neighbours (Sb), 88% is along the bonds and the rest across them. For the linear response, the crystal was first relaxed again in r²SCAN, where its volume is 2.6% larger."]}, "run_times": {"this_property": ["r²SCAN single point (13 atoms, 3×3×3 k-mesh): 7 s on 4 vCPUs (Intel Xeon).", "r²SCAN relaxation, 2 runs (13 atoms): 14 s (6×6×6 k-mesh, 2 steps) and 22 s (5×5×5 k-mesh, 6 steps) on 16 vCPUs (Intel Xeon).", "r²SCAN DFPT electron–phonon coupling with its ground state, Boltzmann resistivity and Eliashberg equations, stopped early after an imaginary phonon (13 atoms, 108 k-points, 4-point q-mesh): 1.7 min on 60 vCPUs (Intel Xeon).", "Together these used 1.9 vCPU-hours."]}}